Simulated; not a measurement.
{"material": "Rh(001) on TiO₂-ended SrTiO₃(001) (cubic perovskite structure)", "family": "metal films on oxides and halides", "design": {"metal": "Rh(001)", "substrate": "SrTiO3(001):TiO2"}, "interface": "Rh(001) on TiO₂-ended SrTiO₃(001) (cubic perovskite structure)", "metal_structure": "fcc", "model": "A clean film on a clean face, at 0 K. It is strained to a common cell with at least six of its atoms to a layer, and never to a smaller one or a multiple of that, even where the two lattices match, so it usually meets the face at many different sites. The work of adhesion is the work to part them, or twice the metal's surface energy if that is less. The contact angle follows from it by the Young–Dupré equation.", "method": "r²SCAN+rVV10 with PAW at 450 eV, in the DFT code. The learned potential PET-MAD searched for the face's reconstruction and the film's placing, and DFT relaxed the lowest that it found, with the ceramic's lower half held and the film's outer layers rigid. There is no dipole correction. Each material's crystal and surface energy, and an insulator's band edges, were calculated once beforehand, and aren't among this design's timed runs.", "check_against_measurements": {"summary": "The work of adhesion was compared with published wetting, mostly read at second hand (Harding 1970, Ogino 1973, Li 1992, Gladkikh 2015, and others). Nearly all is of liquid drops, whose works were divided by 0.78, the median ratio of the liquids' measured tensions to the calculated surface energies. On 46 pairs, changes were 0.73 J/m² off, against 0.84 for predicting none, but changes of substrate alone were no better than predicting none, and Fe, Co and Ni on silica came out about 1 J/m² too low. So the least change is supported only for a change of metal. A single contact angle, fitted to all pairs, does better, at 0.60. Pairs that reacted in the laboratory were left out, though some are allowed here, such as Ti on MgO. The angle was not scored, and the height and the barrier are unchecked. Three pairs that were found later, on Y₂O₃ and BaTiO₃, were missed by 0.4 to 0.6 J/m², and leave those figures nearly as they are. Only 16 of the listed crystals were compared, so the rest are unchecked, as are films of Sb, Bi and compounds.", "properties": {"work of adhesion": {"bar": "missed, with an error in a change of 0.73 J/m² where at most 0.45 was allowed, and 73% of signs right where 80% were needed", "least_change_taken_as_resolved": "0.8 J/m²"}}, "failed": {"a work of adhesion's change between two substrates": "an error in a change of 0.68 J/m², against a bar of 0.45 and 0.60 for predicting no change"}}, "known_limit": "The work to part is the strained film's, while the metal's surface energy is the unstrained one. The contact angle, the cap on the work of adhesion and any interface energy therefore mix the two, and may be biased where the strain changes the film's area by over 5%, as it does in this cell. The size of that bias wasn't calculated.", "warnings": ["A barrier below about 1 eV may be no barrier at all, since r²SCAN's Fermi level stops near its own conduction edge, which lies up to 0.8 eV below HSE06's.", "There is no Hubbard U, and no spin unless the metal is a magnet, so electrons that pass to the oxide's cations are poorly described."], "work_of_adhesion_J_per_m2": 1.79, "work_to_part_J_per_m2": 1.79, "work_to_part_before_sides_relax_J_per_m2": 2.28, "work_to_part_by_PET_MAD_J_per_m2": 1.07, "given_back_as_sides_relax_J_per_m2": {"film": 0.16, "ceramic": 0.33}, "contact_angle_degrees": 115, "metal_surface_energy_J_per_m2": 3.08, "ceramic_surface_energy_mean_of_both_faces_J_per_m2": 1.43, "first_layer_above_highest_ceramic_atom_angstrom": 2.14, "first_layer_to_nearest_ceramic_atom": {"Rh–Sr": {"least_angstrom": 4.29, "mean_angstrom": 4.51, "film_atoms": 9, "film_atoms_near_the_least": 5, "near_means_within_angstrom": 0.35}, "Rh–O": {"least_angstrom": 2.08, "mean_angstrom": 2.61, "film_atoms": 9, "film_atoms_near_the_least": 4, "near_means_within_angstrom": 0.35}, "Rh–Ti": {"least_angstrom": 2.63, "mean_angstrom": 2.93, "film_atoms": 9, "film_atoms_near_the_least": 4, "near_means_within_angstrom": 0.35}}, "in_the_top_angstrom_of_a_cell_of_the_bare_face": "2 O and 1 Ti", "area_angstrom2": 60.7, "film_principal_strains": [-0.0301, -0.0301], "angle_as_laid_between_film_shortest_in_plane_bond_and_face_shortest_repeat_degrees": 0.0, "k_mesh": [3, 3, 1], "electron_barrier_with_HSE06_edges_eV": 0.78, "ceramic_HSE06_gap_on_its_mesh_eV": 3.36, "barrier_range_over_the_middle_atoms_eV": 0.3, "barrier_definition": "The bulk's HSE06 conduction edge, lined up on the electrostatic potential at the slab's middle atoms, less the slab's r²SCAN+rVV10 Fermi level. The range is the span of those atoms' line-ups. That span is between single sites of a thin, relaxed slab, and isn't the mean's error. In 173 test designs the innermost atoms alone moved the mean by at most about 0.25 eV.", "bulk_HSE06_and_r2SCAN_edges_seconds_on_16_CPUs": 19, "structure_relaxed_by_PET_MAD": {"cell_angstrom": [[7.794, 0.0, 0.0], [0.0, 7.794, 0.0], [0.0, 0.0, 28.915]], "elements": ["Sr", "Sr", "Sr", "Sr", "O", "O", "O", "O", "Ti", "Ti", "Ti", "Ti", "O", "O", "O", "O", "O", "O", "O", "O", "Sr", "Sr", "Sr", "Sr", "O", "O", "O", "O", "Ti", "Ti", "Ti", "Ti", "O", "O", "O", "O", "O", "O", "O", "O", "Sr", "Sr", "Sr", "Sr", "O", "O", "O", "O", "Ti", "Ti", "Ti", "Ti", "O", "O", "O", "O", "O", "O", "O", "O", "Rh", "Rh", "Rh", "Rh", "Rh", "Rh", "Rh", "Rh", "Rh", "Rh", "Rh", "Rh", "Rh", "Rh", "Rh", "Rh", "Rh", "Rh", "Rh", "Rh", "Rh", "Rh", "Rh", "Rh", "Rh", "Rh", "Rh", "Rh", "Rh", "Rh", "Rh", "Rh", "Rh", "Rh", "Rh", "Rh"], "positions_angstrom": [[0.001, 0.001, 5.688], [0.001, 3.898, 5.688], [3.898, 0.001, 5.688], [3.898, 3.898, 5.688], [1.948, 1.948, 5.5], [1.948, 5.846, 5.5], [5.845, 1.948, 5.5], [5.845, 5.846, 5.5], [1.95, 1.949, 7.4], [1.95, 5.846, 7.4], [5.847, 1.949, 7.4], [5.847, 5.846, 7.4], [0.0, 1.949, 7.446], [0.0, 5.846, 7.446], [3.897, 1.949, 7.446], [3.897, 5.846, 7.446], [1.95, 0.0, 7.447], [1.95, 3.897, 7.447], [5.847, 0.0, 7.447], [5.847, 3.897, 7.447], [0.0, 0.0, 9.417], [0.0, 3.897, 9.417], [3.897, 0.0, 9.417], [3.897, 3.897, 9.417], [1.948, 1.948, 9.417], [1.948, 5.846, 9.417], [5.846, 1.948, 9.417], [5.846, 5.846, 9.417], [1.945, 1.964, 11.335], [1.946, 5.837, 11.336], [5.817, 1.964, 11.334], [5.819, 5.836, 11.335], [0.007, 1.948, 11.426], [0.007, 5.847, 11.421], [3.904, 1.943, 11.309], [3.904, 5.852, 11.311], [1.954, 0.001, 11.42], [1.953, 3.897, 11.311], [5.855, 0.001, 11.425], [5.858, 3.897, 11.312], [-0.009, 7.797, 13.283], [-0.013, 3.902, 13.326], [3.89, 7.798, 13.327], [3.887, 3.906, 13.354], [2.093, 2.078, 13.335], [2.084, 5.715, 13.332], [5.713, 2.084, 13.344], [5.721, 5.71, 13.338], [1.872, 1.918, 15.219], [1.881, 5.909, 15.218], [5.863, 1.919, 15.232], [5.873, 5.91, 15.227], [7.805, 1.923, 15.02], [7.805, 5.859, 15.026], [3.913, 1.868, 15.472], [3.911, 5.905, 15.454], [1.939, -0.005, 15.025], [1.898, 3.89, 15.455], [5.878, -0.004, 15.026], [5.935, 3.889, 15.466], [9.113, 9.043, 17.753], [9.115, 6.482, 17.764], [9.145, 11.662, 17.462], [6.552, 9.043, 17.738], [6.553, 6.481, 17.751], [6.519, 11.663, 17.465], [11.725, 9.078, 17.471], [11.728, 6.451, 17.46], [11.73, 11.663, 17.733], [10.428, 10.366, 19.565], [10.464, 7.766, 19.538], [10.43, 5.166, 19.568], [7.829, 10.393, 19.53], [7.831, 7.765, 19.662], [7.83, 5.133, 19.539], [5.232, 10.363, 19.562], [5.203, 7.766, 19.531], [5.23, 5.167, 19.565], [9.129, 9.064, 21.521], [9.129, 6.466, 21.521], [9.129, 11.662, 21.521], [6.531, 9.064, 21.521], [6.531, 6.466, 21.521], [6.531, 11.662, 21.521], [11.727, 9.064, 21.521], [11.727, 6.466, 21.521], [11.727, 11.662, 21.521], [10.428, 10.362, 23.415], [10.428, 7.764, 23.415], [10.428, 5.166, 23.415], [7.83, 10.362, 23.415], [7.83, 7.764, 23.415], [7.83, 5.166, 23.415], [5.232, 10.362, 23.415], [5.232, 7.764, 23.415], [5.232, 5.166, 23.415]]}, "structure_relaxed_by_DFT": {"cell_angstrom": [[7.794, 0.0, 0.0], [0.0, 7.794, 0.0], [0.0, 0.0, 28.915]], "elements": ["Sr", "Sr", "Sr", "Sr", "O", "O", "O", "O", "Ti", "Ti", "Ti", "Ti", "O", "O", "O", "O", "O", "O", "O", "O", "Sr", "Sr", "Sr", "Sr", "O", "O", "O", "O", "Ti", "Ti", "Ti", "Ti", "O", "O", "O", "O", "O", "O", "O", "O", "Sr", "Sr", "Sr", "Sr", "O", "O", "O", "O", "Ti", "Ti", "Ti", "Ti", "O", "O", "O", "O", "O", "O", "O", "O", "Rh", "Rh", "Rh", "Rh", "Rh", "Rh", "Rh", "Rh", "Rh", "Rh", "Rh", "Rh", "Rh", "Rh", "Rh", "Rh", "Rh", "Rh", "Rh", "Rh", "Rh", "Rh", "Rh", "Rh", "Rh", "Rh", "Rh", "Rh", "Rh", "Rh", "Rh", "Rh", "Rh", "Rh", "Rh", "Rh"], "positions_angstrom": [[0.001, 0.001, 5.688], [0.001, 3.898, 5.688], [3.898, 0.001, 5.688], [3.898, 3.898, 5.688], [1.948, 1.948, 5.5], [1.948, 5.846, 5.5], [5.845, 1.948, 5.5], [5.845, 5.846, 5.5], [1.95, 1.949, 7.4], [1.95, 5.846, 7.4], [5.847, 1.949, 7.4], [5.847, 5.846, 7.4], [0.0, 1.949, 7.446], [0.0, 5.846, 7.446], [3.897, 1.949, 7.446], [3.897, 5.846, 7.446], [1.95, 0.0, 7.447], [1.95, 3.897, 7.447], [5.847, 0.0, 7.447], [5.847, 3.897, 7.447], [0.0, 0.0, 9.417], [0.0, 3.897, 9.417], [3.897, 0.0, 9.417], [3.897, 3.897, 9.417], [1.948, 1.948, 9.417], [1.948, 5.846, 9.417], [5.846, 1.948, 9.417], [5.846, 5.846, 9.417], [1.958, 1.96, 11.336], [1.957, 5.832, 11.335], [5.829, 1.959, 11.335], [5.83, 5.831, 11.336], [0.001, 1.947, 11.421], [0.001, 5.847, 11.416], [3.899, 1.941, 11.297], [3.899, 5.853, 11.302], [1.947, 0.0, 11.414], [1.944, 3.897, 11.302], [5.849, 0.0, 11.42], [5.854, 3.897, 11.299], [-0.002, 7.788, 13.279], [-0.007, 3.896, 13.326], [3.893, 7.79, 13.327], [3.891, 3.898, 13.358], [2.095, 2.08, 13.316], [2.084, 5.714, 13.316], [5.704, 2.09, 13.319], [5.714, 5.704, 13.32], [1.888, 1.902, 15.201], [1.888, 5.893, 15.204], [5.881, 1.888, 15.203], [5.88, 5.881, 15.211], [7.799, 1.923, 15.0], [7.799, 5.872, 15.014], [3.905, 1.887, 15.432], [3.905, 5.905, 15.415], [1.927, -0.0, 15.017], [1.898, 3.896, 15.414], [5.878, 0.001, 15.006], [5.918, 3.898, 15.427], [9.111, 9.062, 17.693], [9.112, 6.486, 17.698], [9.126, 11.672, 17.417], [6.535, 9.062, 17.686], [6.536, 6.486, 17.688], [6.518, 11.67, 17.42], [11.718, 9.077, 17.427], [11.718, 6.469, 17.418], [11.718, 11.671, 17.696], [10.425, 10.378, 19.528], [10.45, 7.774, 19.494], [10.426, 5.171, 19.528], [7.822, 10.4, 19.487], [7.823, 7.775, 19.596], [7.822, 5.149, 19.493], [5.22, 10.377, 19.527], [5.199, 7.774, 19.488], [5.22, 5.172, 19.525], [9.122, 9.072, 21.475], [9.122, 6.474, 21.475], [9.122, 11.67, 21.475], [6.524, 9.072, 21.475], [6.524, 6.474, 21.475], [6.524, 11.67, 21.475], [11.72, 9.072, 21.475], [11.72, 6.474, 21.475], [11.72, 11.67, 21.475], [10.422, 10.372, 23.369], [10.422, 7.774, 23.369], [10.422, 5.175, 23.369], [7.824, 10.372, 23.369], [7.824, 7.774, 23.369], [7.824, 5.175, 23.369], [5.225, 10.372, 23.369], [5.225, 7.774, 23.369], [5.225, 5.175, 23.369]]}, "run_times": ["search of a film's placings with PET-MAD (96 atoms): 109 s on 16 vCPUs (AMD EPYC).", "r²SCAN+rVV10 relaxation of a slab, 5 runs (36 to 96 atoms): 21 to 286 s each on 16 vCPUs (AMD EPYC, Intel Xeon).", "r²SCAN+rVV10 levels of a slab (96 atoms): 73 s on 16 vCPUs (AMD EPYC)."]}